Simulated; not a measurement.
{"formula": "SrP2O6", "space_group": "P2_1/c", "property": "effective masses", "method": {"name": "r²SCAN without spin–orbit coupling or phonons, as the bare bands' conductivity masses, averaged over each edge's carriers at 300 K", "program": "The DFT code and BoltzTraP2 26.3.1", "known_error": "We have no test on bands as narrow as its holes', whose masses depend strongly on the functional, and whose real carriers often hop as small polarons, while in our tests the electrons' masses of 12 semiconductors were 8% off HSE06's."}, "notes": ["A carrier's mass is the harmonic mean over directions.", "The distance to the next band is the least at one k-point, among the states within 0.1 eV of the edge.", "A density-of-states mass gives the effective density of states at 300 K, and can lie under the conductivity mass where a band isn't parabolic.", "The remaining notes are on the crystal's structure and ground state.", "The gap in r²SCAN is typically 20 to 30% too narrow, by our tests."], "caution": "The crystal's structure or ground state is in some doubt; see the notes after the results.", "values": {"electron_mass_mₑ": 0.52, "electron_masses_by_direction_mₑ": {"along a": 0.5, "along b": 0.51, "normal to the ab plane": 0.55}, "electron_density_of_states_mass_mₑ": 0.51, "effective_density_of_conduction_states_at_300_K_per_cm3": 9.2e+18, "conduction_bottom_at": "Γ", "distance_to_the_next_conduction_band_eV": 1.13, "hole_mass_mₑ": 13, "hole_masses_by_direction_mₑ": {"at 5° from c": 10, "along b": 11, "at 5° from the normal to the bc plane": 27}, "hole_density_of_states_mass_mₑ": 9.8, "effective_density_of_valence_states_at_300_K_per_cm3": 7.7e+20, "valence_top_at": "Γ", "distance_to_the_next_valence_band_eV": 0.0}, "structure": {"cell": {"a": 4.505, "b": 10.923, "c": 10.41, "beta": 91.67}, "sites": [["Sr", "4e", 0.0294, 0.1926, 0.0138], ["P", "4e", 0.0698, 0.5125, 0.7834], ["P", "4e", 0.4358, 0.6519, 0.2071], ["O", "4e", 0.0175, 0.121, 0.6431], ["O", "4e", 0.0411, 0.5141, 0.6398], ["O", "4e", 0.1012, 0.6109, 0.1693], ["O", "4e", 0.395, 0.0279, 0.3306], ["O", "4e", 0.4695, 0.6732, 0.348], ["O", "4e", 0.4985, 0.2485, 0.8858]], "relaxed_in": "r²SCAN", "starting_structure": "a calculated one from the Materials Project"}, "ground_state": {"method": "r²SCAN", "program": "dft", "energy_above_hull_meV_per_atom": 7, "magnetic_order": "none"}, "notes_on_the_results": {"notes": ["The remaining notes are on the crystal's structure and ground state.", "The crystal lies 7 meV per atom above another structure of this formula, a measured one (COD 8104077) in space group P2_1/c too but with its atoms arranged differently."]}, "run_times": {"this_property": ["r²SCAN single point with band energies, 5 runs (36 atoms, 20 k-points): from 16 s (bands at 38 k-points) to 68 s (bands at 320 k-points) on 16 vCPUs (AMD EPYC), summing to 3.3 min.", "BoltzTraP2, band interpolation and Boltzmann transport (36 atoms, 11 bands, 380 irreducible k-points): 4 s on 4 vCPUs (Intel Xeon).", "Together these used 54 vCPU-minutes."]}}